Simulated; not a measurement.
{"property": "how strain changes a hop's barrier", "host": "bcc W", "formula": "W", "defect": "In on a site of W paired with a vacancy of W", "symbol": "In_W–v_W", "method": "Plane-wave PAW DFT, in a supercell of 128 sites with 4×4×4 k-points, Methfessel–Paxton smearing of 0.2 eV and the defect's own symmetry, at 0 K and without vibrations, dispersion or spin–orbit coupling. The starts are the lowest form and the highest saddle of the lowest path for long-range travel that a search with elastic bands had found in r²SCAN, without strain and with an older build. That path keeps the vacancy within 4.5 Å of the guest. PBEsol relaxed the atoms to 0.005 eV/Å without strain, and to 0.01 at each strain of the series. The saddle, to twice those forces, came from a minimum-mode search on 2×2×2 k-points that tested its curvature and order once but not its ends, and was mostly followed by relaxations across that mode and our own Newton steps along it. r²SCAN and RPBE each moved the atoms again, without strain. Each method has its own lattice and elastic constants, and its cutoff's middle is 390 eV in PBEsol, 450 eV in r²SCAN and 390 eV in RPBE. Each relaxed cell was searched for lower electronic states of that symmetry. A strained one starts from the unstrained structure and magnetic order, so another form may come lower under strain. Dipoles come from the stress less the perfect supercell's, averaged over the defect's own symmetry.", "known_error": "This kind missed its check against measurements. The main methods missed five measured migration volumes, all small and four of them in metals, by 93% of their mean size on average, and one in its sign. PBEsol came within 15% on average of ten activation volumes of diffusion in Cu, Ag, Au and Al, but those are mostly the vacancy's formation. Five interstitials' anisotropies at rest in bcc metals came within 4% on average, though four were measured only as one range. No compound or saddle's anisotropy was checked. The k-mesh suits the barrier and the migration volume, in which its error mostly cancels, but is coarse for each state's own relaxation volume and dipole. ", "definitions": "Strain and stress are positive in tension. The conventional cell's a lies along x and its b in the plane of x and y, and tensors are listed as xx, yy, zz, yz, xz and xy. The elastic dipole is minus the formation energy's slope in the strain, with the atoms' chemical potentials fixed. The relaxation volume is that energy's slope in the pressure, where 1 Å³ is 6.24 meV/GPa. It's the crystal's change of volume at a fixed number of sites. An atom's listed neighbours are only its nearest, and may leave out bonds that are over about a tenth longer. So these volumes and the series leave out the new site that a vacancy's atom may take elsewhere, which its formation volume and enthalpy would include. The barrier is the saddle's energy over the lowest form's, which needn't lie beside it, and leaves out the defect's formation. The migration dipole is the saddle's less the mean over the lowest form's orientations, and a positive migration volume means that pressure raises the barrier. Under biaxial strain the crystal is a film on the named plane with a free face, and under uniaxial stress a bar along the named direction with free sides, both by linear elasticity. Slopes are for the printed orientation under each equivalent plane or direction. The series takes at each sign the one that lowers the energy most, as if the defect could turn, and does so for the form and the saddle separately, so it gives the easiest copy of this hop, which needn't be enough for long-range travel. The barrier's slopes hold only while a strain splits the lowest form's orientations by less than kT.", "notes": [], "host_crystal": {"space_group": "Im-3m", "a_b_c_Å": {"PBEsol": [3.154, 3.154, 3.154], "r²SCAN": [3.169, 3.169, 3.169], "RPBE": [3.197, 3.197, 3.197]}, "volume_per_atom_Å3": {"PBEsol": 15.69, "r²SCAN": 15.91, "RPBE": 16.34}, "bulk_modulus_GPa": {"PBEsol": 322, "r²SCAN": 319, "RPBE": 293}, "elastic_constants_in_PBEsol_GPa": {"C11": 549, "C12": 209, "C44": 149}}, "lowest_form": {"structure_in_PBEsol": {"point_group_within_0.04_Å": "3m", "in_words": "One In has 10 W at 2.73 to 3.06 Å, and lies 0.33 Å from a site of W, which in the perfect crystal has 8 neighbours at a mean 2.73 Å. A site of W, which in the perfect crystal has 8 neighbours at a mean 2.73 Å, is empty, with 1 In at 2.40 Å and 7 W at 2.69 to 2.72 Å from its middle.", "nearest_atoms_Å": ["In -0.69 -0.69 0.69", "W 2.25 -0.87 -2.25", "W 2.25 2.25 0.87", "W 2.25 2.25 -2.25", "W -0.87 2.25 -2.25", "W 2.26 -0.88 0.88", "W -2.52 0.74 -0.74", "W -0.88 2.26 0.88", "W 0.74 0.74 2.52", "W 0.74 -2.52 -0.74", "W -0.88 -0.88 -2.26", "W -2.47 -2.47 -0.71", "W 0.71 -2.47 2.47", "W -2.47 0.71 2.47", "W -2.46 -2.46 2.46"]}, "Bader_charges_and_volumes_in_PBEsol": "In +0.09 e and 16.6 Å³", "elastic_dipole_eV": {"PBEsol": [-4.7, -4.7, -4.7, 2.7, 2.7, -2.7], "r²SCAN": [-4.5, -4.5, -4.5, 2.8, 2.8, -2.8], "RPBE": [-3.2, -3.2, -3.2, 2.7, 2.7, -2.7]}, "relaxation_volume_Å3": {"PBEsol": -2.3, "r²SCAN": -2.3, "RPBE": -1.8}}, "saddle": {"structure_in_PBEsol": {"point_group_within_0.04_Å": "m", "in_words": "One In has 11 W at 2.75 to 3.07 Å, and lies 0.19 Å from a site of W, which in the perfect crystal has 8 neighbours at a mean 2.73 Å. A site of W, which in the perfect crystal has 8 neighbours at a mean 2.73 Å, is empty, with 1 W at 1.68 Å and 7 W at 2.66 to 2.76 Å from its middle. The host's other largest moves are W by 1.06 Å.", "nearest_atoms_Å": ["In -1.52 0.05 1.52", "W 0.56 0.93 -0.56", "W 3.05 1.50 -3.05", "W 3.06 -1.59 0.04", "W -0.04 -1.59 -3.06", "W 3.08 -1.62 -3.08", "W -0.02 -1.70 0.02", "W 3.11 1.54 0.07", "W -3.26 1.56 0.01", "W -0.01 1.56 3.26", "W -0.07 1.54 -3.11", "W -3.23 1.54 3.23", "W -3.25 -1.66 0.04", "W -0.04 -1.66 3.25", "W -3.22 -1.64 3.22", "W -1.62 3.07 1.62", "W 1.54 -0.09 1.70", "W -1.70 -0.09 -1.54"]}, "Bader_charges_and_volumes_in_PBEsol": "In +0.08 e and 15.8 Å³", "elastic_dipole_eV": {"PBEsol": [-2.8, -4.3, -2.8, -1.6, 4.5, 1.6], "r²SCAN": [-2.2, -3.5, -2.2, -1.5, 4.7, 1.5], "RPBE": [-1.0, -2.4, -1.0, -1.4, 4.2, 1.4]}, "relaxation_volume_Å3": {"PBEsol": -1.6, "r²SCAN": -1.3, "RPBE": -0.8}}, "hop": {"largest_moves_between_its_ends": "W by (-1.5, 1.6, 1.5) Å", "barrier_eV": {"PBEsol": 2.06, "r²SCAN": 2.23, "RPBE": 2.0}, "migration_dipole_eV": {"PBEsol": [1.9, 0.4, 1.9, -1.6, 4.5, 1.6], "r²SCAN": [2.3, 1.0, 2.3, -1.5, 4.7, 1.5], "RPBE": [2.2, 0.8, 2.2, -1.4, 4.2, 1.4]}, "migration_volume_Å3": {"PBEsol": 0.7, "r²SCAN": 0.9, "RPBE": 1.0}, "slopes_of_the_barrier": {"meV_per_%_of_biaxial_strain": {"(1 1 0), (0 1 -1)": {"PBEsol": 8, "r²SCAN": 0, "RPBE": 0}, "(1 -1 0), (0 1 1)": {"PBEsol": -50, "r²SCAN": -53, "RPBE": -50}, "(1 0 -1)": {"PBEsol": -91, "r²SCAN": -99, "RPBE": -89}, "(1 0 1)": {"PBEsol": 76, "r²SCAN": 70, "RPBE": 65}}, "meV_per_%_of_strain_under_uniaxial_stress": {"[1 0 0], [0 0 1]": {"PBEsol": -13, "r²SCAN": -14, "RPBE": -14}, "[0 1 0]": {"PBEsol": 6, "r²SCAN": 2, "RPBE": 4}}}, "classical_rates_with_an_assumed_prefactor_of_1e13_per_s": {"at_400_°C": {"log10_of_hops_per_s": {"PBEsol": -2.4, "r²SCAN": -3.7, "RPBE": -2.0}, "factor_at_1_GPa_of_pressure": {"PBEsol": 0.93, "r²SCAN": 0.9, "RPBE": 0.9}, "range_of_the_methods_in_decades": 1.7}}}, "agreement_of_the_methods": "Each of the defect's volumes and slopes has 3 methods. Of the 7 that aren't close to zero, they agree on every sign, and their range is a median 15% of the largest size.", "series_in_PBEsol": {"hydrostatic_pressure": {"volume_change_%": [-1.5, 0.0, 1.5], "pressure_GPa": [5.0, 0.0, -4.67], "lowest_form": {"mean_distance_from_In_to_its_10_nearest_W_Å": [2.861, 2.878, 2.896], "mean_distance_from_an_empty_site_of_W_to_its_neighbours_Å": [2.653, 2.671, 2.688]}, "saddle": {"mean_distance_from_In_to_its_11_nearest_W_Å": [2.889, 2.907, 2.924], "mean_distance_from_an_empty_site_of_W_to_its_neighbours_Å": [2.565, 2.581, 2.597]}, "barrier_eV": [2.082, 2.061, 2.039]}, "biaxial_strain_on_(1 1 0)_unless_another_is_named": {"strain_%": [-2.0, -1.0, 0.0, 1.0, 2.0], "stress_GPa": [-12.59, -5.97, 0.0, 5.35, 10.14], "volume_change_per_unit_strain": 1.17, "lowest_form": {"plane": ["(1 -1 0)", "(1 -1 0)", null, "(1 1 0)", "(1 1 0)"], "mean_distance_from_In_to_its_10_nearest_W_Å": [2.856, 2.867, 2.878, 2.895, 2.912], "mean_distance_from_an_empty_site_of_W_to_its_neighbours_Å": [2.642, 2.657, 2.671, 2.683, 2.695]}, "saddle": {"plane": ["(1 0 1)", "(1 0 1)", null, "(1 0 -1)", "(1 0 -1)"], "mean_distance_from_In_to_its_11_nearest_W_Å": [2.88, 2.893, 2.907, 2.919, 2.931], "mean_distance_from_an_empty_site_of_W_to_its_neighbours_Å": [2.555, 2.569, 2.581, 2.594, 2.609]}, "barrier_eV": [1.974, 2.025, 2.061, 2.017, 1.979]}, "uniaxial_stress_along_[1 0 0]_unless_another_is_named": {"strain_%": [-1.0, 0.0, 1.0], "stress_GPa": [-4.45, 0.0, 4.21], "volume_change_per_unit_strain": 0.45, "lowest_form": {"mean_distance_from_In_to_its_10_nearest_W_Å": [2.873, 2.878, 2.884], "mean_distance_from_an_empty_site_of_W_to_its_neighbours_Å": [2.666, 2.671, 2.676]}, "saddle": {"direction": ["[0 1 0]", null, "[1 0 0]"], "mean_distance_from_In_to_its_11_nearest_W_Å": [2.902, 2.907, 2.912], "mean_distance_from_an_empty_site_of_W_to_its_neighbours_Å": [2.575, 2.581, 2.585]}, "barrier_eV": [2.047, 2.061, 2.041]}}, "run_times": ["PBEsol relaxation and search for lower states of the perfect supercell, in the DFT code (128 atoms): 61 s on 32 vCPUs (AMD EPYC).", "PBEsol relaxation and search for lower states, in the DFT code (127 atoms): 657 s on 32 vCPUs (AMD EPYC 9755).", "PBEsol relaxations and searches for lower states under strain of the perfect supercell, in the DFT code, 7 runs (128 atoms): 158 to 885 s each on 32 vCPUs (AMD EPYC, Intel Xeon).", "PBEsol relaxations and searches for lower states under strain, in the DFT code, 3 runs (127 atoms): 2,068 to 2,964 s each on 32 vCPUs (AMD EPYC, AMD EPYC 9755).", "PBEsol saddle search, in the DFT code (127 atoms): 1,082 s on 32 vCPUs (AMD EPYC 9755).", "PBEsol saddle search and search for lower states, in the DFT code (127 atoms): 584 s on 32 vCPUs (AMD EPYC).", "PBEsol saddle searches and searches for lower states under strain, in the DFT code, 3 runs (127 atoms): 2,256 to 3,146 s each on 32 vCPUs (AMD EPYC, Intel Xeon).", "PBEsol saddle searches and searches for lower states under strain, in the DFT code, in which at least one calculation stopped for want of memory (127 atoms): 2,415 s on 32 vCPUs (AMD EPYC 9755).", "r²SCAN relaxation and search for lower states of the perfect supercell, in the DFT code (128 atoms): 78 s on 32 vCPUs (AMD EPYC).", "r²SCAN relaxation and search for lower states, in the DFT code (127 atoms): 1,307 s on 32 vCPUs (Intel Xeon).", "r²SCAN saddle search and search for lower states, in the DFT code (127 atoms): 2,414 s on 32 vCPUs (AMD EPYC).", "RPBE relaxation and search for lower states of the perfect supercell, in the DFT code (128 atoms): 65 s on 32 vCPUs (AMD EPYC).", "RPBE relaxation and search for lower states, in the DFT code (127 atoms): 467 s on 32 vCPUs (AMD EPYC).", "RPBE saddle search and search for lower states, in the DFT code (127 atoms): 591 s on 32 vCPUs (AMD EPYC)."]}